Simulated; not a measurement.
{"formula": "Li8N2Te", "space_group": "I4_1md", "property": "point defect", "of": {"defect": "interstitial H"}, "method": {"name": "r²SCAN supercell at one k-point, searched from several starting structures in PBEsol, corrected for its size, and set against HSE06's band edges", "program": "VASP 6.6.1, with our DFT code for the band edges and the permittivity, and pydefect 0.10.1 for the correction", "known_error": "Hydrogen's levels were 0.07 eV from measured ones on average in eight semiconductors, though in wide gaps it came out deep where a shallow state is also seen; formation energies were 0.5 eV off for Schottky and Frenkel pairs, nearly all in halides, and a like calculation of neutral oxygen vacancies was 0.8 eV off."}, "notes": ["Charges from +1 to −1 were calculated, in a supercell of 88 atoms whose images lie 10.1 Å apart. There, at one mean-value k-point, away from Γ, VASP relaxed eleven defect structures with PBEsol, and then, with r²SCAN, the best at each charge that the defect held. A relaxation stops, often at its first step in the second functional, once it is predicted to gain under 4 meV more in the first or 8 meV in the second, and that gain is counted. One that runs out of steps may have up to 50 meV left. The size correction (after Kumagai and Oba) uses a static permittivity of 14.9 to 15.2 by axis.", "Only its likeliest places were calculated, so a lower one may have been missed. Only the nearest neighbours are listed, so longer bonds may be left out. HSE06 often makes so wide a gap too narrow, by a few tenths of an eV or, in the widest, by over 2 eV, so levels may lie further from one edge or both than is given, and one just inside the true gap may be missed. The edges' error also passes into the formation energies of charged states, and of those with a shallow or localised carrier.", "The remaining notes are on the crystal's structure and ground state.", "The gap in r²SCAN is typically 20 to 30% too narrow, by our tests."], "caution": "Some of these results are doubtful; see the notes after them.", "structure": {"cell": {"a": 7.167, "c": 10.191}, "sites": [["Li", "4a", 0, 0, 0], ["Li", "4a", 0, 0, 0.4178], ["Li", "8b", 0, 0.1542, 0.1845], ["Li", "16c", 0.1861, 0.2456, 0.5476], ["N", "8b", 0, 0.269, 0.3759], ["Te", "4a", 0, 0, 0.7296]], "relaxed_in": "r²SCAN", "starting_structure": "a calculated one from the Materials Project"}, "values": {"host_band_gap_eV": 3.39, "stable_charges": [1, -1], "further_charges_may_be_stable": true, "transition_levels": [{"charges": "+1/-1", "above_valence_band_eV": 2.36, "below_conduction_band_eV": 1.03}], "formation_energy_with_fermi_level_at_valence_band_top_eV": {"+1": -1.14, "-1": 3.59}, "formation_energy_with_fermi_level_in_mid_gap_eV": 0.56, "growth_for_these_energies": {"favours_the_defect": "most", "chemical_potentials_from_elements_at_0_K_eV": {"H": -0.71}, "in_equilibrium_with": ["H₂ gas at 1000 K and 1 bar"]}}, "ground_state": {"method": "r²SCAN", "program": "our DFT code", "energy_above_hull_meV_per_atom": 0, "magnetic_order": "none"}, "notes_on_the_results": {"notes": ["Aligned by the mean electrostatic potential, HSE06's valence-band top lies 0.53 eV below r²SCAN's, and its conduction-band bottom 0.10 eV below r²SCAN's, whose gap is 2.96 eV with the supercell's settings. These values leave out spin–orbit coupling, which narrows the ground state's gap by 0.04 eV. Unless it is said below, a deep level stays put while those edges move, so its depth changes by that edge's shift.", "The level (+1/−1) is where those two charges cross, but the charge 0 may be stable between them, since the search for a trapped electron found only one that has at most a quarter of its orbital on any one atom, and whose depth this method can't give. Such a carrier can still be a small polaron that one atom shares with its neighbours. By r²SCAN or r²SCAN+rVV10, with the self-interaction taken out, most that we examined had over two thirds of their orbital on seven atoms. The charge of −1 may not be stable at all, since the state at a charge of 0 may lie lower.", "At a charge of +1, it has 1 N at 1.04 Å, and 2 Li atoms have moved 0.8 to 1.0 Å off their sites. At a charge of −1, it has 4 Li at 1.67 to 1.80 Å.", "These further numbers aren't settled. A state at a charge of 0 isn't counted, since a carrier might trap itself more deeply. If it is counted, then by r²SCAN's own states, at +1, 0 and −1, the metastable (+1/0) lies 0.54 eV below the conduction-band bottom. At a charge of 0 the search for a trapped electron found one that is bound by 0.89 eV, but only 24% of it lies on its leading atom. The distortion that traps the electron costs 0.85 eV, so that its light would peak at 1.64 eV.", "H₂ is taken as no richer than at 1000 K and 1 bar, and all else is at 0 K. With the Fermi level less than 1.14 eV above the valence-band top its energy is below zero, so it would form until it had pushed the Fermi level back."]}, "run_times": {"this_property": ["Our DFT code, r²SCAN single point (22 atoms, 75 k-points): 12 s on 4 vCPUs (AMD EPYC).", "Our DFT code, HSE06 single point with band energies (22 atoms, 75 k-points, bands at 4 k-points): 1.8 min on 16 vCPUs (AMD EPYC).", "Our DFT code, r²SCAN single point with band energies (22 atoms, 75 k-points, bands at 4 k-points): 11 s on 4 vCPUs (AMD EPYC).", "Our DFT code, r²SCAN DFPT Γ-point phonons, permittivity and Born charges with their ground state (22 atoms, 75 k-points, further k-points of its own for the field's response): 39 s on 16 vCPUs (AMD EPYC).", "pydefect, finite-size charge corrections, 17 runs: 2 to 7 s each on 4 vCPUs (AMD EPYC), summing to 56 s.", "Its runs, timed or not, include those on the perfect crystal, and any on an element, but not those behind its hull of competing phases."]}}